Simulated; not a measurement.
{"film": "amorphous In–Ga–Zn oxide (In:Ga:Zn = 2:3:1)", "defect": "an added water molecule", "series": "Water molecules in amorphous In–Ga–Zn oxide (In:Ga:Zn = 2:3:1), from site to site", "method": "Plane-wave PAW DFT in our DFT code, at the one k-point (¼, ¼, ¼) and at the film's own fixed lattice. r²SCAN found the structures, with the middle of a smooth cutoff at 330 eV in the searches and then at 540 eV. HSE06, DD-PBE0 and HISS are single points at those structures, at 510 eV. DD-PBE0 has 1/ε∞ = 0.282 of exact exchange, by the film's calculated ε∞, and HISS is a double range-separated hybrid. An even number of electrons was relaxed without spin, and then tested for a lower magnetic state in r²SCAN, but not in the hybrids. \"HSE06, relaxed\" is no single point, but has each structure converged again in HSE06. At each charge DFT relaxed starting structures about the site. Where a first round of those gave a form of the wanted sort, with an even number of electrons, a learned potential proposed more. The lowest form of that sort was taken, which needn't be the lowest in the cell. Where hops were searched, it then settled, step by step, into any lower minimum that it reaches with its charge kept, either over less than 0.2 eV or, if that minimum is no hop away, by a way no higher than its lowest hop. The film wasn't annealed about it. Only the neutral molecule was searched, whole or split into two hydroxyls. For those, each H in turn was also tried on every O within 6 Å of the chosen one, so they needn't be neighbours. The first starts lay within about 3.5 Å of the chosen O, and were followed wherever they relaxed to. No dispersion correction was added, which would lower a molecule's energy in the film. Its turning and rattling are treated as harmonic vibrations, which is crude in a wide void. A formation energy counts from the free molecule at rest. The edges are from a 2×2×2 mesh through Γ. Electrons that spread over more than a quarter of the atoms are the band's, and give no value. Atoms' charges and spins, lengths and harmonic wavenumbers are r²SCAN's, the last with all but the defect's own atoms held. A free energy adds the ideal gases, those atoms' modes and an O₂'s spin states, less the chosen O's three modes for each O of the film that those atoms include or replace, and no other change in the film's vibrations or edges. To see whether the glass itself had relaxed, each of r²SCAN's forms was undone and relaxed, which can miss a gain. A form one hop away wasn't, and may include one. It's the end of a hop that was recorded, and others may end lower. In, Ga and Zn count as bonded to O, F or N within 2.65, 2.35 and 2.5 Å, and to Cl within 0.35 more. Two anions are bonded within 2.1 Å, or 2.3 with Cl. A metal's count of O leaves out an added O₂. Its bond to O is broken or made if it passes that length by 0.15 Å on both sides. Coordinates are in Å from the middle of the defect's anions, or from the O that has most of a lone hole, as are a form's distances to the chosen site and to other forms. The film's change leaves out any atom that is added or taken out, with its bonds.", "film's_making": "The film is modelled by 8 cubic, periodic and stoichiometric cells of 174 atoms, with no surface and no hydrogen of their own. A learned potential cooled each from a melt, at 10 K/ps from 1,900 to 700 K, at no pressure. r²SCAN relaxed the cells to zero pressure, though a cube keeps a shear stress of about 1 GPa, and aged them: it put a vacancy (neutral, and +2) or a proton at each O, or a hydride beside each metal atom, relaxed, undid that and relaxed again, and kept any form that was over 0.04 eV lower with no O–O or metal–metal bond. A wider search can still find lower ones. A sputtered or ALD film isn't made so, and its structure may differ.", "known_errors": "At 30 sites of ten such defects in three compositions, r²SCAN's search was repeated with up to twice the starts and other random shakes. Of their 55 forms, 51 kept their energy within 0.05 eV. The other four differed by 0.3 to 0.5 eV (20 to 35% of r²SCAN's mean gap), two each way, so a search can miss a lower form. In cells four times as large, relaxed again in r²SCAN at the lower cutoff and with no new search, 55 formation energies moved by 0.13 eV, and 39 levels by 0.12 (root mean squares; both about 9% of that gap). Those of charged added O, of two holes and of two trapped electrons moved by up to 0.5. At the same structures, 16 r²SCAN levels differed in VASP by 0.04 eV, and 47 formation energies by 0.08 (root mean squares; 3 and 6% of that gap).", "lab_check": "No energy or level of this defect in an amorphous film was compared with a measurement, so those and their trends with composition are unchecked. In crystals, the enthalpies of making Zn(OH)₂, GaOOH and In(OH)₃ from their metals' oxides and water vapour were compared with measured ones, at 298 K and with r²SCAN's harmonic modes. HSE06's were 20% off (0.14 eV for each H₂O; a root mean square), within our bar of 0.2 eV, DD-PBE0's 19%, HISS's 18% and r²SCAN's 6%. HSE06's changes between metals were off by 97% of the measured changes (0.2 eV), which misses our bar of 50%, mostly as it binds GaOOH's water too weakly. The other hybrids' were about as far off, and r²SCAN's by 25%.", "cell": {"atoms": "In24 Ga36 Zn12 O102", "side_Å": 12.95, "film's_density_g/cm³": 5.81}, "site": "cell 5, site 73, an O that was chosen beside its cell's widest void", "cell's_gap_eV": {"r²SCAN": 1.56, "HSE06": 2.67, "DD-PBE0": 3.69, "HISS": 3.62, "HSE06, relaxed": 2.74}, "charges": [{"charge": "0", "starting_structures": "186", "it_is": "two hydroxyls", "its_anions": [{"atom": "O", "its_metals_(and_how_many_O_each_has)": "Ga at 1.92 Å (4 O), In at 2.26 Å (6 O)", "Bader_charge_e": -1.31}, {"atom": "O", "its_metals_(and_how_many_O_each_has)": "Ga at 1.85 Å (4 O), In at 2.28 Å (6 O)", "Bader_charge_e": -1.32}], "hydrogen": [{"nearest_O_Å": 0.994, "next_O_Å": 1.71, "between_those_O_Å": 2.65, "nearest_O's_metals": "Ga at 1.85 Å (4 O), In at 2.28 Å (6 O)", "other_H_Å": 7.521, "Bader_charge_e": 0.63}, {"nearest_O_Å": 0.984, "next_O_Å": 1.77, "between_those_O_Å": 2.74, "nearest_O's_metals": "Ga at 1.92 Å (4 O), In at 2.26 Å (6 O)", "other_H_Å": 7.521, "Bader_charge_e": 0.61}], "from_the_chosen_site_Å": 4.79, "film's_change": {"furthest_move": "O by 1.41 Å", "move_over_0.5_Å": "4 O", "bonds_broken": "7 In–O", "bonds_made": "3 In–O, 1 Ga–O and 1 Zn–O"}, "its_own_atoms'_wavenumbers_cm⁻¹": [3322, 3138, 1180, 1115, 830, 823, 576, 481, 354, 339, 237, 236], "formation_energy_eV": {"r²SCAN": -1.41, "HSE06": -1.03, "DD-PBE0": -1.04, "HISS": -0.97, "HSE06, relaxed": -1.03}, "to_add_for_a_free_energy_eV": {"against": "0.01 bar of H₂O", "100 °C": 0.85}, "lowest_form_of_the_other_sort": {"it_is": "a whole molecule", "its_anions": [{"atom": "O", "its_metals_(and_how_many_O_each_has)": "Ga at 2.04 Å (5 O)", "Bader_charge_e": -1.29}], "hydrogen": [{"nearest_O_Å": 0.974, "next_O_Å": 1.82, "between_those_O_Å": 2.59, "nearest_O's_metals": "Ga at 2.04 Å (5 O)", "other_H_Å": 1.675, "Bader_charge_e": 0.63}, {"nearest_O_Å": 1.014, "next_O_Å": 1.52, "between_those_O_Å": 2.53, "nearest_O's_metals": "Ga at 2.04 Å (5 O)", "other_H_Å": 1.675, "Bader_charge_e": 0.65}], "from_the_chosen_site_Å": 2.51, "film's_change": {"furthest_move": "Zn by 0.31 Å", "bonds_broken": "1 Zn–O"}, "its_own_atoms'_wavenumbers_cm⁻¹": [3546, 2738, 1537, 1037, 826, 521, 383, 335, 237], "formation_energy_eV": {"r²SCAN": -0.36, "HSE06": -0.03, "DD-PBE0": -0.05, "HISS": -0.1, "HSE06, relaxed": -0.03}, "to_add_for_a_free_energy_eV": {"against": "0.01 bar of H₂O", "100 °C": 0.85}}}], "two_hydroxyls_over_the_whole_molecule_eV": {"r²SCAN": -1.05, "HSE06": -1.01, "DD-PBE0": -0.99, "HISS": -0.87, "HSE06, relaxed": -1.0}, "note_on_the_runs": "A run of rough relaxations has up to four, with the time of all and the steps of the longest.", "run_times": ["rough r²SCAN relaxations of a search, in our DFT code, 52 runs (174 to 177 atoms): 76 to 1,665 s each on 4 vCPUs (AMD EPYC, Intel Xeon).", "relaxations with a learned potential, and not DFT (177 atoms): 6 s on one shared H100.", "r²SCAN relaxation and single point, in our DFT code, 3 runs (174 to 177 atoms): 207 to 610 s each on 8 vCPUs (AMD EPYC, Intel Xeon).", "single points in HSE06, DD-PBE0, HISS, with the search for lower states, in our DFT code, 2 runs (177 atoms): 60 to 66 s each on one H100.", "HSE06 relaxation and single point, in our DFT code, 2 runs (177 atoms): 24 to 25 s each on one H100.", "r²SCAN force constants by finite differences, in our DFT code, 3 runs (174 to 177 atoms): 261 to 927 s each on 8 vCPUs (AMD EPYC).", "the molecule H₂O in each method, with its modes, in our DFT code (3 atoms): 160 s on 8 vCPUs (AMD EPYC).", "single points in HSE06, DD-PBE0, HISS, with the search for lower states, in our DFT code (174 atoms): 2,368 s on 16 vCPUs (Intel Xeon).", "HSE06 relaxation and single point, in our DFT code (174 atoms): 868 s on 16 vCPUs (Intel Xeon).", "single points in r²SCAN, HSE06, DD-PBE0, HISS, with the search for lower states, in our DFT code (174 atoms): 2,927 s on 32 vCPUs (AMD EPYC).", "single points in HSE06, with the search for lower states, in our DFT code (174 atoms): 46 s on one H100."]}